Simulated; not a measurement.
{"material": "amorphous Ge₃₇Ti₃₂Nb₃₁ oxide", "family": "optical oxide films and glasses", "design": {"base": "Ge", "second": "Nb", "second_percent": 31, "third": "Ti", "third_percent": 32, "fourth": null, "fourth_percent": 0}, "nominal_atomic_percent": {"Ge": 11.73, "Nb": 9.83, "O": 68.3, "Ti": 10.14}, "method": "One cell of this glass, which learned potentials quenched from the melt and DFT then relaxed. One cell's values scatter about the glass's. Springs kept the hot anions from pairing. So fast a quench leaves more disorder than a real glass has, and the composition may really crystallise or unmix. VASP then calculated the cells in r²SCAN+rVV10 at one k-point, without spin. A cell counts as relaxed if no force is over 0.15 eV/Å. A learned potential proposes how the ions follow a strain or a field, and directions in which it slides are pinned. That can leave one cell's modulus a fifth too high. The moduli are Voigt's averages, an upper bound. Neighbours are counted within 1.32 times the cation's usual distance to its three nearest anions, and their means are over the cations. The mean bond length averages each kind of bond's median. The formation energy is from the elements' crystals and molecules, whose runs had their own cutoff and k-meshes, with no correction. The electrons' responses are plain r²SCAN's. The spectrum is of independent electrons on a finer mesh, with the empty bands raised by HSE06's shift. Tauc's line is fitted where α is 30,000 to 200,000 per cm, and no gap is given where it ends well below the cells' lowest transitions. The index is at 633 nm, from ε∞ in a finite field, with that spectrum's dispersion.", "check_against_measurements": {"summary": "Against measurements on dense films and bulk glasses of oxides and oxynitrides, this method's mean error, and its root-mean-square error in a change, were: density 1% low and 5% (45 cases); Young's modulus 18% low and 21% (29 cases); index 1% high and 3% (34 cases); dielectric constant κ 3% low and 37% (76 cases); Tauc gap 13% low and 23% (31 cases, and 1 with no value). Over amorphous materials of all sorts, they were 1% high and 2% for 50 bond lengths, and 1% high and 13% for 53 coordination numbers. No formation energy or thermal conductivity was compared.", "properties": {"density": {"bar": "met", "least_change_taken_as_resolved": "12%"}, "Young's modulus": {"bar": "missed, with an error in a change of 21% (23% among films), against a bar of 11% and 64% for predicting no change", "least_change_taken_as_resolved": "26%"}, "refractive index": {"bar": "missed, with an error in a change of 4.1% among films, against a bar of 3.5% and 19% for predicting no change", "least_change_taken_as_resolved": "7%"}, "dielectric constant κ": {"bar": "missed, with an error in a change of 37% (45% among films), against a bar of 15% and 90% for predicting no change", "least_change_taken_as_resolved": "57%"}, "Tauc gap": {"bar": "missed, with an error in a change of 23%, against a bar of 9% and 39% for predicting no change", "least_change_taken_as_resolved": "26%"}, "mean bond length": {"bar": "missed, with an error in a change of 2.7% among films, against a bar of 2% and 22% for predicting no change", "least_change_taken_as_resolved": "4%"}, "mean coordination number": {"bar": "missed, with an error in a change of 13% (15% among films), against a bar of 10% and 69% for predicting no change", "least_change_taken_as_resolved": "17%"}}}, "atoms_in_the_cell": {"Ge": 12, "Nb": 10, "O": 69, "Ti": 10}, "density_g_per_cm3": 4.077, "youngs_modulus_gpa": 66.001, "mean_coordination": 4.875, "mean_bond_length_angstrom": 1.867, "formation_energy_ev_per_atom": -2.537, "static_dielectric_constant": 13.278, "refractive_index": 2.027, "tauc_gap_ev": 4.452, "bulk_modulus_gpa": 49.063, "shear_modulus_gpa": 25.867, "electronic_dielectric_constant": 3.931, "hse06_gap_between_levels_at_gamma_ev": 4.392, "failures": [], "structure_from_the_learned_potential": {"cubic_cell_side_angstrom": 11.091, "positions_angstrom": {"Ge": [[9.462, 2.147, 6.776], [11.036, 9.367, 3.449], [1.132, 0.661, 6.694], [4.865, 5.418, 7.464], [6.532, 6.463, 4.822], [10.123, 7.283, 7.589], [2.571, 5.461, 2.79], [8.855, 10.187, 9.871], [6.842, 5.321, 2.122], [3.565, 0.595, 4.528], [5.607, 8.813, 1.627], [3.253, 8.254, 0.001]], "Nb": [[3.06, 8.591, 3.879], [10.871, 1.093, 2.849], [1.691, 1.989, 10.134], [9.049, 4.198, 4.393], [7.773, 1.75, 2.573], [8.533, 9.903, 6.425], [4.806, 2.215, 8.0], [10.564, 5.872, 1.363], [1.018, 9.866, 8.918], [4.559, 9.735, 7.121]], "O": [[0.011, 1.892, 6.064], [2.046, 8.54, 9.911], [3.586, 0.702, 1.61], [5.225, 0.437, 7.664], [3.234, 2.35, 8.806], [7.122, 9.483, 2.195], [10.9, 10.946, 4.309], [3.237, 5.783, 7.92], [7.632, 3.78, 2.822], [8.329, 10.36, 4.673], [1.052, 3.841, 9.257], [3.466, 4.113, 2.242], [10.535, 10.596, 9.738], [10.972, 8.353, 8.665], [1.2, 1.386, 1.558], [9.226, 0.728, 1.844], [1.178, 0.908, 8.428], [8.148, 9.258, 8.507], [10.55, 4.33, 5.464], [0.621, 10.103, 6.926], [6.65, 1.783, 1.082], [4.931, 10.803, 5.206], [4.775, 9.223, 0.129], [8.665, 9.246, 0.199], [8.317, 2.898, 5.71], [4.792, 9.339, 3.104], [9.003, 0.496, 7.167], [6.716, 0.76, 3.613], [7.921, 0.564, 9.92], [3.01, 9.967, 7.983], [1.812, 5.083, 4.309], [6.146, 4.734, 0.616], [0.227, 6.022, 7.413], [2.513, 10.546, 3.68], [1.344, 5.825, 1.589], [5.03, 3.764, 6.883], [9.494, 8.614, 3.272], [1.961, 3.725, 6.646], [8.296, 6.351, 1.797], [10.321, 5.199, 10.755], [8.109, 5.697, 4.998], [2.817, 2.741, 0.227], [8.565, 6.647, 8.076], [6.755, 8.067, 4.277], [1.224, 2.43, 3.628], [2.579, 8.872, 1.533], [3.475, 6.893, 3.199], [1.16, 8.272, 4.018], [3.662, 8.618, 5.615], [3.904, 2.076, 3.752], [9.565, 2.346, 3.569], [5.854, 5.828, 8.873], [5.798, 7.071, 1.473], [8.54, 3.292, 10.729], [6.975, 7.416, 10.359], [5.644, 6.485, 6.314], [0.337, 10.29, 1.985], [3.791, 6.601, 10.876], [6.686, 9.571, 6.288], [5.969, 2.688, 9.329], [9.587, 3.14, 8.176], [2.706, 1.037, 6.026], [5.834, 5.483, 3.564], [1.973, 0.003, 10.556], [10.148, 4.861, 2.918], [10.412, 7.661, 1.144], [5.387, 8.507, 8.219], [10.965, 2.192, 10.668], [9.618, 8.346, 6.249]], "Ti": [[1.095, 3.632, 5.061], [6.491, 9.926, 4.293], [7.042, 7.557, 8.636], [10.161, 3.567, 9.85], [2.854, 2.365, 2.191], [1.602, 4.94, 7.897], [8.649, 8.268, 1.706], [2.175, 10.76, 1.305], [5.57, 6.203, 10.801], [7.263, 2.113, 10.504]]}}, "structure_relaxed_by_dft": {"cubic_cell_side_angstrom": 11.128, "positions_angstrom": {"Ge": [[9.457, 2.218, 6.796], [11.085, 9.341, 3.568], [1.05, 0.619, 6.654], [4.923, 5.427, 7.481], [6.612, 6.525, 4.856], [10.168, 7.318, 7.602], [2.566, 5.467, 2.75], [8.88, 10.17, 9.909], [6.881, 5.398, 2.15], [3.538, 0.561, 4.543], [5.694, 8.872, 1.65], [3.298, 8.307, 0.032]], "Nb": [[3.115, 8.591, 3.855], [10.856, 1.057, 2.952], [1.717, 2.056, 9.997], [9.108, 4.261, 4.378], [7.778, 1.784, 2.618], [8.593, 9.981, 6.476], [4.881, 2.233, 8.007], [10.589, 5.904, 1.363], [1.023, 9.886, 8.953], [4.553, 9.731, 7.101]], "O": [[11.1, 1.932, 6.105], [2.105, 8.607, 9.959], [3.45, 0.623, 1.638], [5.139, 0.427, 7.695], [3.294, 2.498, 8.782], [7.197, 9.551, 2.26], [10.962, 10.938, 4.428], [3.282, 5.85, 7.841], [7.671, 3.832, 2.85], [8.369, 10.413, 4.71], [1.069, 3.913, 9.245], [3.38, 4.064, 2.193], [10.556, 10.607, 9.764], [11.05, 8.329, 8.72], [1.075, 1.341, 1.625], [9.223, 0.713, 1.928], [1.244, 0.863, 8.398], [8.193, 9.278, 8.507], [10.615, 4.368, 5.451], [0.44, 10.142, 6.982], [6.675, 1.805, 1.111], [4.927, 10.842, 5.235], [4.835, 9.258, 0.154], [8.64, 9.211, 0.186], [8.331, 3.024, 5.74], [4.822, 9.391, 3.102], [8.949, 0.584, 7.207], [6.724, 0.812, 3.68], [7.93, 0.507, 9.998], [2.942, 9.905, 7.885], [1.84, 5.103, 4.294], [6.215, 4.786, 0.634], [0.252, 6.07, 7.364], [2.498, 10.501, 3.755], [1.336, 5.863, 1.563], [5.098, 3.778, 6.876], [9.535, 8.599, 3.366], [1.968, 3.764, 6.654], [8.382, 6.387, 1.85], [10.343, 5.235, 10.791], [8.223, 5.813, 4.932], [2.743, 2.603, 0.23], [8.622, 6.655, 8.115], [6.755, 8.145, 4.342], [1.2, 2.414, 3.67], [2.56, 8.915, 1.537], [3.503, 6.895, 3.117], [1.206, 8.243, 4.061], [3.778, 8.566, 5.582], [3.859, 2.042, 3.738], [9.567, 2.344, 3.645], [5.859, 5.801, 8.932], [5.931, 7.125, 1.479], [8.619, 3.228, 10.8], [6.986, 7.444, 10.319], [5.886, 6.489, 6.446], [0.267, 10.271, 2.081], [3.846, 6.651, 10.959], [6.73, 9.683, 6.336], [6.061, 2.67, 9.334], [9.617, 3.212, 8.204], [2.619, 1.022, 5.995], [5.87, 5.549, 3.612], [1.897, 0.024, 10.564], [10.239, 4.817, 2.885], [10.457, 7.713, 1.182], [5.404, 8.523, 8.21], [11.05, 2.203, 10.62], [9.614, 8.367, 6.272]], "Ti": [[1.114, 3.661, 5.063], [6.534, 10.0, 4.348], [7.064, 7.552, 8.59], [10.198, 3.598, 9.883], [2.764, 2.311, 2.212], [1.632, 5.011, 7.875], [8.723, 8.31, 1.753], [2.028, 10.77, 1.255], [5.626, 6.239, 10.826], [7.312, 2.075, 10.563]]}}, "run_times": ["melt and quench on the learned potential PET-MAD-S 1.6 (with VASP's single points, to correct its pressure), 6 runs (98 to 104 atoms): 8,694 to 11,466 s each on 4 vCPUs (AMD EPYC).", "r²SCAN+rVV10 relaxation in VASP, 6 runs (98 to 104 atoms): 899 to 6,023 s each on 16 vCPUs (AMD EPYC, Intel Xeon).", "r²SCAN response to a field in VASP, 4 runs (101 to 104 atoms): 2,664 to 3,203 s each on 16 vCPUs (AMD EPYC, Intel Xeon).", "r²SCAN+rVV10 force constants in VASP, 4 runs (101 to 104 atoms): 1,159 to 2,126 s each on 16 vCPUs (AMD EPYC, Intel Xeon).", "r²SCAN+rVV10 elastic constants in VASP, 6 runs (98 to 104 atoms): 1,957 to 3,072 s each on 16 vCPUs (AMD EPYC, Intel Xeon).", "HSE06 levels in VASP, 4 runs (101 to 104 atoms): 218 to 380 s each on 16 vCPUs (AMD EPYC).", "r²SCAN optical spectrum in VASP, 4 runs (101 to 104 atoms): 749 to 1,413 s each on 16 vCPUs (AMD EPYC, Intel Xeon).", "r²SCAN response to a field in VASP (again, by damped steps, as the Born charges had missed their sum rule) (101 atoms): 2,934 s on 16 vCPUs (Intel Xeon)."]}